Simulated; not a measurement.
{"formula": "Li5US5", "space_group": "C2/m", "property": "relaxed structure and formation energy", "method": {"name": "r²SCAN", "program": "dft", "known_error": "On compounds of Pa to Cm in our tests, with or without rVV10, it missed over 50 measured formation enthalpies by 0.07 to 0.08 eV per atom and 147 volumes by 2.2% on average. Its competing phases and elements may have used any of our builds. Put on one zero, their energies agreed within 0.13 meV per atom in nine of ten, but about one magnetic run in fifty ended in another state."}, "notes": ["A learned potential took the relaxation's first steps, and DFT finished it. No distortion of lower symmetry was looked for, except any that an order of spins or orbitals brings, so the crystal may be unstable against one.", "The values with spin–orbit coupling rest on a further run, with no atom moved and the spins started along c. All the others leave it out. With Pa to Cm we haven't tested the coupling's effect on the formation energy against measurement, and it can differ much between functionals and between programs.", "The hull is built from a list of measured and predicted phases of these elements, in the same method. Most of those were relaxed by a learned potential and then loosely by DFT, which in a few left the potential's cell as it was.", "In our tests the cohesive energies of Th to Cm missed by up to 1 eV per atom.", "A label such as Li1 counts that element's sites, in the structure's order.", "The formation energy is relative to bcc Li, α-U and orthorhombic S₈.", "Our list of phases has no other structure of this formula, so none was compared.", "A partly filled 5f shell has several states in r²SCAN, and a calculation can end in one that is up to 0.1 eV per atom above the lowest, with another gap and another ranking of the magnetic orders.", "The moments on uranium are the spins alone, without the orbital moment, which opposes the spin and is usually as large or larger. The real moments on uranium, and their order, may be quite different, or they may vanish.", "Uranium has no stable isotope, so this crystal is radioactive.", "Its gap is called direct or indirect in the zone of the magnetic cell, which is twice as large as the crystal's primitive cell and folds its bands. r²SCAN puts the filled 5f levels of uranium too high and the empty ones too low, so the real gap may be much wider than r²SCAN's.", "With spin–orbit coupling a gap in r²SCAN is usually too narrow, so it needn't be nearer the real one than the gap without.", "r²SCAN can choose the wrong magnetic order, or give one to a crystal that really has none."], "values": {"formation_energy_eV_per_atom": -1.544, "energy_above_hull_meV_per_atom": 29, "cohesive_energy_eV_per_atom": 4.1, "band_gap_eV": 1.39, "gap_is_direct": true, "least_direct_gap_eV": 1.39, "density_g_per_cm3": 3.26, "volume_Å3_per_atom": 20.04, "magnetic_order": "antiferromagnetic", "kind_of_order_is_decided_in_this_method": true, "net_moment_μB_per_formula_unit": 0.0, "formation_energy_with_spin_orbit_eV_per_atom": -1.553, "band_gap_with_spin_orbit_eV": 1.04, "dimensions_of_bonding": 3, "is_polar": false, "nearest_neighbours_Å": {"Li–S": 2.43, "U–S": 2.58}, "neighbours": {"Li1": "4 S (2 at 2.43 and 2 at 2.74 Å, the nearest two 180° apart) [LiS₄ square, uneven bonds]", "Li2": "5 S at 2.44 to 2.72 Å [LiS₅ square pyramid]", "Li3": "5 S at 2.46 to 2.79 Å [LiS₅ square pyramid]", "U": "6 S (2 at 2.58, 2 at 2.59 and 2 at 2.63 Å) [US₆ octahedron]", "S1": "2 U at 2.63 Å and 4 Li (2 at 2.72 and 2 at 2.79 Å)", "S2": "5 Li at 2.43 to 2.67 Å and 1 U at 2.59 Å", "S3": "5 Li at 2.54 to 2.74 Å and 1 U at 2.58 Å"}, "shortest_distances_of_other_pairs_Å": {"Li–Li": 3.31, "Li–U": 3.54}, "lowest_mixture_of_other_formulas": [{"formula": "Li3US4", "space_group": "P2/c", "share_of_atoms": 0.727, "formation_energy_eV_per_atom": -1.596, "structure_is_by_analogy": true}, {"formula": "Li2S", "space_group": "Fm-3m", "share_of_atoms": 0.273, "formation_energy_eV_per_atom": -1.511, "structure_is_from": "the Materials Project"}], "energy_above_that_mixture_meV_per_atom": 29}, "structure": {"cell": {"a": 12.111, "b": 5.259, "c": 7.362, "beta": 109.87}, "sites": [["Li", "2a", 0, 0, 0], ["Li", "4i", 0.3054, 0, 0.177], ["Li", "4i", 0.3099, 0, 0.6334], ["U", "2c", 0, 0, 0.5], ["S", "2d", 0, 0.5, 0.5], ["S", "4i", 0.1503, 0, 0.3191], ["S", "4i", 0.1683, 0, 0.8279]], "relaxed_in": "r²SCAN", "before_relaxation": {"source": "a calculated one from the Alexandria database", "space_group": "C2/m", "cell": {"a": 12.135, "b": 5.26, "c": 7.368, "beta": 109.74}, "sites": [["Li", "2a", 0, 0, 0], ["Li", "4i", 0.3063, 0, 0.1782], ["Li", "4i", 0.3098, 0, 0.6326], ["U", "2c", 0, 0, 0.5], ["S", "2d", 0, 0.5, 0.5], ["S", "4i", 0.15, 0, 0.3188], ["S", "4i", 0.1678, 0, 0.8283]]}}, "notes_on_the_results": {"notes": ["Through its 4 S, Li1 shares edges with 2 Li and 2 U, and corners with 12 Li (Li–S–Li 97 to 177°). Through its 5 S, Li2 shares edges with 6 Li and 2 U, and corners with 7 Li (Li–S–Li 97 to 180°) and 2 U. Through its 5 S, Li3 shares edges with 5 Li and 3 U, and corners with 9 Li (Li–S–Li 100 to 180°). Through its 6 S, U shares edges with 12 Li, and corners with 4 Li and 2 U (U–S–U 180°).", "The relaxed crystal is itself among the listed phases, one from Alexandria."]}, "run_times": {"relaxation_and_ground_state": ["The learned potential PET-OMat, first guess at the structure, which DFT may not use (11 atoms): 8 s on 4 vCPUs (AMD EPYC).", "r²SCAN single point, 9 runs: from 6 s (11 atoms, 30 k-points, light settings) to 28 s (22 atoms, 15 k-points, spin-polarised, light settings) on 4 vCPUs, summing to 2.0 min.", "r²SCAN single point, 5 runs (spin-polarised): from 6 s (22 atoms, 18 k-points, light settings) to 29 s (22 atoms, 120 k-points) on 16 vCPUs (AMD EPYC), summing to 67 s.", "r²SCAN relaxation (11 atoms, 48 k-points, spin-polarised, 6 steps): 29 s on 16 vCPUs (AMD EPYC).", "r²SCAN single point with band energies, 3 runs (22 atoms, spin-polarised): from 11 s (18 k-points, bands at 13 k-points) to 49 s (120 k-points, bands at 118 k-points) on 16 vCPUs (AMD EPYC), summing to 95 s.", "r²SCAN+SOC single point with band energies, 2 runs (22 atoms, 18 k-points): 24 s (with a search for the band edges over many further k-points) and 29 s (bands at 13 k-points) on 16 vCPUs (AMD EPYC).", "Together these used 74 vCPU-minutes."]}}